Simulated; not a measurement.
{"formula": "C16H30Al2N2O2", "space_group": "P-1", "property": "relaxed structure and formation energy", "method": {"name": "r²SCAN+rVV10", "program": "dft", "known_error": "On molecular and organic crystals with hydrogen in our tests, none with a Hubbard U, it put 14 formation energies 0.1 eV per atom below their measured enthalpies, and made volumes 5% too small, on average. Its competing phases and elements may have used any of our builds. Put on one zero, their energies agreed within 0.13 meV per atom in nine of ten, but about one magnetic run in fifty ended in another state."}, "notes": ["The hull is built from a list of measured and predicted phases of these elements, in the same method. Most of those were relaxed by a learned potential and then loosely by DFT, which in a few left the potential's cell as it was.", "The formation energy leaves out zero-point energy, which matters with so much hydrogen.", "The cohesive energy is relative to free atoms, and not to free molecules.", "An organic compound can lie far above the hull and still keep, since its bonds change only over high barriers.", "The groups are judged by their atoms' distances, and leave out bonds to metals.", "A label such as H1 counts that element's sites, in the structure's order.", "The formation energy is relative to N₂ molecules, H₂ molecules, fcc Al, graphite and O₂ molecules.", "Our list of phases has no other structure of this formula, so none was compared.", "In a crystal of molecules, the gap in r²SCAN+rVV10 was typically 35 to 45% narrower than by G₀W₀ in our tests."], "values": {"formation_energy_eV_per_atom": -0.264, "energy_above_hull_meV_per_atom": 193, "cohesive_energy_eV_per_atom": 4.42, "band_gap_eV": 2.8, "gap_is_direct": false, "least_direct_gap_eV": 2.85, "density_g_per_cm3": 1.27, "volume_Å3_per_atom": 8.48, "magnetic_order": "none", "covalent_groups_of_non_metals_per_formula_unit": {"C12H18N2O2": 1, "CH3": 4}, "dimensions_of_bonding": 0, "is_polar": false, "nearest_neighbours_Å": {"H–C": 1.08, "C–O": 1.3, "N–C": 1.32, "Al–O": 1.81}, "neighbours": {"N": "2 C at 1.32 and 1.46 Å (120° apart) and 1 Al at 1.93 Å", "H1, H2, H3, H4, H5, H6, H7, H8, H9, H10, H11, H12, H13, H14 and H15": "1 C at 1.08 to 1.10 Å", "Al": "1 O at 1.81 Å, 1 N at 1.93 Å and 2 C at 1.97 Å [AlONC₂ tetrahedron, angles 96 to 119°]", "C1": "2 H at 1.09 Å (106° apart), 1 N at 1.46 Å and 1 C at 1.54 Å (N–C–C 111°)", "C2 and C5": "3 H at 1.09 to 1.10 Å and 1 Al at 1.97 Å", "C3 and C6": "3 H at 1.09 to 1.10 Å and 1 C at 1.49 to 1.50 Å", "C4": "1 N at 1.32 Å and 2 C at 1.42 and 1.50 Å", "C7": "1 H at 1.08 Å and 2 C at 1.38 and 1.42 Å (C–C–C 126°)", "C8": "1 O at 1.30 Å and 2 C at 1.38 and 1.49 Å", "O": "1 C at 1.30 Å and 1 Al at 1.81 Å (C–O–Al 128°)"}, "lowest_mixture_of_other_formulas": [{"formula": "CH4", "space_group": "I-43m", "share_of_atoms": 0.625, "formation_energy_eV_per_atom": -0.258, "structure_is_from": "the Materials Project"}, {"formula": "C", "share_of_atoms": 0.183}, {"formula": "NH3", "space_group": "P2_13", "share_of_atoms": 0.103, "formation_energy_eV_per_atom": -0.365, "structure_is_from": "the Materials Project"}, {"formula": "Al2O3", "space_group": "R-3c", "share_of_atoms": 0.064, "formation_energy_eV_per_atom": -3.369, "structure_is_from": "the Materials Project"}, {"formula": "AlN", "space_group": "P6_3mc", "share_of_atoms": 0.026, "formation_energy_eV_per_atom": -1.678, "structure_is_from": "the Materials Project"}], "energy_above_that_mixture_meV_per_atom": 193}, "structure": {"cell": {"a": 5.637, "b": 8.348, "c": 10.632, "alpha": 67.82, "beta": 80.47, "gamma": 72.55}, "sites": [["N", "2i", 0.128, 0.4364, 0.1698], ["H", "2i", -0.0118, 0.1151, 0.2451], ["H", "2i", 0.09, 0.1664, 0.6599], ["H", "2i", 0.1631, 0.6163, 0.9], ["H", "2i", 0.1682, 0.3725, 0.6007], ["H", "2i", 0.1693, 0.9065, 0.9766], ["H", "2i", 0.1344, 0.6828, 0.5829], ["H", "2i", 0.1947, 0.392, 0.9235], ["H", "2i", 0.1838, 0.1438, 0.0961], ["H", "2i", 0.2176, 0.8907, 0.5075], ["H", "2i", 0.281, 0.2059, 0.754], ["H", "2i", 0.3053, -0.0082, 0.2526], ["H", "2i", 0.3652, 0.7068, 0.4501], ["H", "2i", 0.4219, 0.7233, 0.974], ["H", "2i", 0.4327, 0.8576, 0.0651], ["H", "2i", 0.4817, 0.9292, 0.6349], ["Al", "2i", 0.1786, 0.6327, 0.206], ["C", "2i", 0.0591, 0.5154, 0.9272], ["C", "2i", 0.1177, 0.269, 0.6925], ["C", "2i", 0.1782, 0.121, 0.2043], ["C", "2i", 0.2447, 0.2667, 0.2296], ["C", "2i", 0.3096, 0.7959, 0.0396], ["C", "2i", 0.2878, 0.7456, 0.5389], ["C", "2i", 0.4318, 0.2128, 0.3225], ["C", "2i", 0.485, 0.6739, 0.6384], ["O", "2i", 0.4305, 0.4989, 0.3171]], "relaxed_in": "r²SCAN+rVV10", "before_relaxation": {"source": "a measured one from the Crystallography Open Database", "space_group": "P-1", "cell": {"a": 5.836, "b": 8.549, "c": 10.831, "alpha": 68.18, "beta": 80.89, "gamma": 71.59}, "sites": [["N", "2i", 0.129, 0.4379, 0.1671], ["H", "2i", 0.0273, 0.119, 0.2395], ["H", "2i", 0.0878, 0.1761, 0.6776], ["H", "2i", 0.1361, 0.6088, 0.9031], ["H", "2i", 0.1594, 0.3566, 0.6263], ["H", "2i", 0.167, 0.8785, 0.9922], ["H", "2i", 0.1688, 0.6877, 0.5856], ["H", "2i", 0.1802, 0.4054, 0.9263], ["H", "2i", 0.1944, 0.1508, 0.1053], ["H", "2i", 0.2447, 0.8665, 0.5181], ["H", "2i", 0.2512, 0.2096, 0.7655], ["H", "2i", 0.3087, 0.0151, 0.2433], ["H", "2i", 0.3683, 0.7058, 0.4653], ["H", "2i", 0.3989, 0.7188, 0.9876], ["H", "2i", 0.4029, 0.8414, 0.0681], ["H", "2i", 0.4952, 0.9018, 0.6438], ["Al", "2i", 0.1747, 0.6309, 0.2035], ["C", "2i", 0.0558, 0.5143, 0.9289], ["C", "2i", 0.1175, 0.2648, 0.705], ["C", "2i", 0.189, 0.1266, 0.2014], ["C", "2i", 0.2451, 0.2722, 0.2262], ["C", "2i", 0.3018, 0.7869, 0.0427], ["C", "2i", 0.303, 0.7383, 0.5443], ["C", "2i", 0.4279, 0.2203, 0.3187], ["C", "2i", 0.4977, 0.6695, 0.6419], ["O", "2i", 0.4147, 0.5006, 0.3153]]}}, "measured": ["Measured at 173 K: a = 5.836 Å, b = 8.549 Å, c = 10.831 Å, α = 68.18°, β = 80.89° and γ = 71.59° (Aprile et al., Dalton transactions, 2012; COD 7019431). The relaxed volume is 7.2% smaller. In the measured cell, the relaxed fractional coordinates put every atom but H within 0.13 Å of its measured place, and every H within 0.27 Å. A measured place of H is often rough, above all where it was found with X-rays, which hardly see H and put it too near the atom that it is bonded to."], "notes_on_the_results": {"notes": ["DFT reaches this structure both by itself and after a learned potential has taken the relaxation's first steps. No distortion of lower symmetry was looked for, except any that an order of spins or orbitals brings, so the crystal may be unstable against one.", "Its volume ends 7% smaller than in the measured structure from which it began. The calculation leaves out thermal and zero-point expansion.", "The strongest bonds, judged by their lengths, form separate Al₂C₁₆O₂N₂H₃₀ groups, and the shortest contact between those is H–H at 2.19 Å. Between atoms other than H it is C–O at 3.53 Å.", "No moments survive from a start with parallel spins.", "The band gap is indirect, from the zone-boundary point k = (0, 0.5, 0) to the zone-boundary point k = (0.5, 0, 0). The least direct gap lies at the zone-boundary point k = (0.5, 0, 0). Here k is in the reciprocal axes of the conventional cell."]}, "run_times": {"relaxation_and_ground_state": ["The learned potential PET-MAD, first guess at the structure, which DFT may not use (52 atoms): 21 s on 4 vCPUs (Intel Xeon).", "r²SCAN+rVV10 single point, 2 runs (52 atoms, 24 k-points, spin-polarised): 10 to 11 s each on 16 vCPUs (AMD EPYC).", "r²SCAN+rVV10 relaxation, 4 runs (52 atoms): from 16 s (18 k-points, 10 steps) to 27 s (24 k-points, 14 steps) on 16 vCPUs (AMD EPYC), summing to 83 s.", "r²SCAN+rVV10 single point with band energies, 3 runs (52 atoms, 24 k-points): from 13 s (bands at 45 k-points) to 17 s (bands at 114 k-points) on 16 vCPUs (AMD EPYC), summing to 43 s.", "Together these used 41 vCPU-minutes."]}}